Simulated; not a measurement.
{"formula": "BaSnO3", "space_group": "Pm-3m", "property": "relaxed structure and ground state", "method": {"name": "MS2", "program": "VASP 6.6.1", "in_general": "The crystal is relaxed with density functional theory in VASP, a plane-wave PAW code, using MS2, a meta-GGA functional, with spin. DFT starts from a learned potential's guess (PET-MAD or PET-OMat) where that lies near the starting structure, and from the starting structure too where the guess goes far. A few collinear magnetic orders are tried wherever a moment survives, and the relaxation keeps the starting symmetry unless such an order lowers it. All this is at 0 K, for perfectly ordered crystals, without zero-point energy, spin–orbit coupling, a Hubbard U or long-range dispersion forces. VASP gives the energies, forces and stresses, and our own optimiser moves the atoms and the cell, with the stress corrected for the finite cutoff. In our tests, runs on one structure settled in states up to 0.17 eV per atom apart, and volumes were up to 8% too small."}, "structure": {"cell": {"a": 4.132}, "sites": [["Ba", "1a", 0, 0, 0], ["Sn", "1b", 0.5, 0.5, 0.5], ["O", "3c", 0, 0.5, 0.5]], "relaxed_in": "MS2", "starting_structure": "a measured one from the Crystallography Open Database", "before_relaxation": {"space_group": "Pm-3m", "cell": {"a": 4.108}, "sites": [["Ba", "1a", 0, 0, 0], ["Sn", "1b", 0.5, 0.5, 0.5], ["O", "3c", 0, 0.5, 0.5]]}}, "values": {"volume_Å3_per_atom": 14.11, "density_g_per_cm3": 7.16, "formation_energy_eV_per_atom": -2.332, "band_gap_eV": 1.21, "least_direct_gap_eV": 1.67, "magnetic_order": "none"}, "measured": ["Measured at an unlisted temperature: a = 4.108 Å (Megaw, Proceedings of the Physical Society, London 58, 133, 1946; COD 1538370). Cells that old were often given in kX units, and so may be 0.2% too short. The relaxed volume is 1.8% larger."], "notes_on_the_results": {"notes": ["Relaxed BaSnO₃: space group Pm-3m, 5 atoms in the primitive cell, 14.11 Å³ per atom, 7.16 g/cm³", "Neighbours: Ba has 12 O at 2.92 Å [BaO₁₂ cuboctahedron]. Sn has 6 O at 2.07 Å [SnO₆ octahedron]. O has 2 Sn at 2.07 Å (180° apart) and 4 Ba at 2.92 Å. The shortest Ba–Sn distance is 3.58 Å.", "Formation energy: −2.332 eV per atom, from bcc Ba (space group Im-3m), white Sn (space group I4_1/amd; MS2 puts this form 43 meV per atom lower than grey Sn) and O₂ molecules.", "Magnetism: no moments survive from a start with parallel spins.", "Band gap (MS2): 1.21 eV, indirect, from R to Γ. The least direct gap is 1.67 eV, at Γ."]}, "run_times": {"this_calculation": ["VASP, MS2 single point, 2 runs (5 atoms): 44 s (7×7×7 k-mesh) and 70 s (5×5×5 k-mesh, spin-polarised, light settings) on 4 vCPUs (AMD EPYC).", "The learned potential PET-OMat, finite-difference Hessian to precondition DFT's relaxation (5 atoms): 8 s on 4 vCPUs (AMD EPYC).", "VASP, MS2 relaxation (5 atoms, 5×5×5 k-mesh, 3 steps): 1.7 min on 4 vCPUs (Intel Xeon).", "VASP, MS2 single point with band energies (5 atoms, 128 k-points, bands at 53 k-points): 1.9 min on 4 vCPUs (AMD EPYC).", "Together these used 22 vCPU-minutes."]}}